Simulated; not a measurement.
{"formula": "LiOsO3", "space_group": "R3c", "property": "orbital make-up of the electronic states", "method": {"name": "r²SCAN, with Löwdin's projections of the states", "program": "our DFT code", "known_error": "In our tests on 61 crystals, our DFT code and VASP agreed within 0.05 eV on a centre and 1 point on a share nine times in ten, but another choice of orbitals often changes a share by 10 to 60% of itself, and typically moves a centre by 0.1 eV, or by 0.3 for an early metal's d and 0.7 for a metal's p."}, "notes": ["Our DFT code projects the states on free atoms' orbitals, made orthogonal by Löwdin's method, and our own script averages over energy, so counts and shares are approximate.", "A shell's centre is the mean energy of the middle 80% of its filled states, over all its element's atoms, and its marks are the means around their 10% and 90% points. Its count includes its share of the bonds, so a formally empty shell has one too.", "What a shell has below the lowest energy that is counted, as in the 2s bands of N, O and F, is left out, so its count can be short.", "Energies are from the valence-band top, and states are counted down to −12 eV. A shell may have gaps between its marks, so its centre is a mean and needn't be a level. Weight in a distant band can pull a mark far out, and the centre too.", "The shares of the highest filled and the lowest empty state are means over any states that are degenerate with them. Those within 0.3 eV can differ, since a flatter band nearby can outweigh that state.", "The rest of the states lies in shells that aren't named, such as most elements' outer s, or in no orbital, as between the atoms. Most metals' empty p shells aren't projected on, so their neighbours' counts and shares take in part of that weight.", "These states are calculated without spin–orbit coupling, which would split Os 5d.", "The remaining notes are on the crystal's structure and ground state.", "With spin–orbit coupling a gap in r²SCAN is usually too narrow, so it needn't be nearer the real one than the gap without.", "The magnetic orders were compared without spin–orbit coupling, which is strong on Os, and can change which is lowest.", "r²SCAN can choose the wrong magnetic order, or give one to a crystal that really has none."], "caution": "The crystal's structure or ground state is in some doubt; see the notes after the results.", "values": {"filled_shells": {"Os 5d": {"electrons_per_atom": 5.3, "centre_eV": -4.57, "lower_mark_eV": -8.0, "upper_mark_eV": -0.4}, "O 2p": {"electrons_per_atom": 4.9, "centre_eV": -4.47, "lower_mark_eV": -7.6, "upper_mark_eV": -1.8}}, "shares_within_0.3_eV_of_the_valence_band_top_percent": {"Os 5d": 50, "O 2p": 47, "the rest": 3}, "shares_within_0.3_eV_of_the_conduction_band_bottom_percent": {"Os 5d": 69, "O 2p": 25, "the rest": 7}, "shares_of_the_highest_filled_state_percent": {"O 2p": 51, "Os 5d": 47, "the rest": 2}, "shares_of_the_lowest_empty_state_percent": {"Os 5d": 72, "O 2p": 21, "the rest": 7}}, "structure": {"cell": {"a": 5.043, "c": 13.32}, "sites": [["Li", "6a", 0, 0, 0], ["Os", "6a", 0, 0, 0.2147], ["O", "18b", 0.0393, 0.3379, 0.2949]], "relaxed_in": "r²SCAN", "starting_structure": "a calculated one from the Materials Project"}, "ground_state": {"method": "r²SCAN", "program": "our DFT code", "energy_above_hull_meV_per_atom": 0, "magnetic_order": "antiferromagnetic"}, "notes_on_the_results": {"notes": ["The remaining notes are on the crystal's structure and ground state.", "Without a U, the gap in r²SCAN of a compound with moments on an open d shell can be several times too narrow."]}, "run_times": {"this_property": ["Our DFT code, r²SCAN single point with density of states (10 atoms, 7×7×7 k-mesh, 14×14×14 k-mesh for the density of states, spin-polarised): 44 s on 16 vCPUs (AMD EPYC)."]}}